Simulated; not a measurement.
{"material": "amorphous AlYO₃ on monolayer MoS₂", "family": "amorphous insulators on monolayer channels", "design": {"channel": "MoS2", "host": "Y", "guest": "Al", "share": 0.5, "nitrogen": 0}, "what": "one periodic stack of amorphous AlYO₃ and monolayer MoS₂, with two interfaces", "formula": "Al24Mo12Y24H8O76S24", "method": "A stack is periodic, with one perfect trigonal prismatic sheet of 12 formula units between the two faces of a film of the insulator. The film was melted and quenched alone by the learned potential PET-MAD, with every mass set to 25 u, and four hydrogens on each face, which extra anions balance (two H₂O in an oxide). Restraints kept it within 21 Å, the anions apart, and each hydrogen on an anion near its face. That potential, with D3's dispersion, laid the sheet on the film and set the stack's height. Then r²SCAN+rVV10 relaxed its atoms for up to about eight steps at Γ, and r²SCAN at one other k-point lined up the sheet and the film's middle by the potentials at their atoms. The insulator's edges are medians over 6 cells of the glass alone, which PET-MAD quenched and r²SCAN relaxed. They are from PBE0 with 1/ε∞ of exact exchange, in one snapshot of PET-MAD's zero-point and 300 K vibrations. The sheet is cut from the 2H crystal, as r²SCAN+rVV10 relaxes that. Its edges are the free sheet's in HSE06, each moved as spin–orbit coupling moves r²SCAN's. The code is our DFT code, but for the crystal, the spin–orbit shifts and the glass's ε∞, which are VASP's.", "check_against_measurements": {"summary": "This method failed its check, against 20 barriers for holes by photoemission on MoS₂ and WS₂ of one or more layers. A change of insulator was 1.31 eV off (root mean square), where 0.5 was allowed and predicting no change gives 1.28. The values were 1.0 eV off, and the worst, one each of TiO₂ and ZnO, 2.5 eV. Three changes of channel on silica were 0.95 eV off, against 0.57. Six conduction edges by internal photoemission were from 0.4 eV too low to 1.4 eV too high. These figures are from before hydrogen was tethered to the anions in the melt. The channel's gap, which the barrier for electrons subtracts, is unchecked, as are the density, the permittivity and the bonds.", "properties": {}}, "caveats": ["The barriers rest on the dipoles of the film's faces, which the potential and the assumed amount of hydrogen set, and the standard errors leave that out. The potential feels no long-range field, and nothing keeps a film unpolarised. So a stack's barriers are for the film's middle, between faces whose own can differ by 2 eV. An insulator that is grown on a sheet may meet it quite differently, and its screening of the sheet's gap isn't included.", "A stack has a gap if r²SCAN gives it over 0.3 eV at its one k-point. The others are averaged in, and the mean is unsound if they are the majority.", "By our own rule, a cell is partly crystallised if its cations' strongest Bragg peak is over half a perfect crystal's. Glassy ones have 0.15 to 0.4 of it, and some lie between.", "The hybrid's gaps of these glasses can miss those of real films by about 2 eV either way. Silica's is 9.9 eV against a measured 8.9 (Afanas'ev and Stesmans, 2000).", "The quick quench leaves defects in some films, such as molecules of water, or silicon with under four anions."], "against_photoemission": "This very pair wasn't compared. In the check's Al₂O₃ on monolayer MoS₂, the insulator's conduction edge over the channel's valence edge is 0.31 eV above one group's measured value, and the barrier for holes is 0.61 eV below one group's measured value. In the check's Al₂O₃ on multilayer MoS₂, the barrier for holes is within 0.1 eV of the median of 2 series of measurements (whose values span 0.0 eV). In the check's Al₀.₅₇Hf₀.₄₃O₁.₇₂ on multilayer MoS₂, the barrier for holes is 0.18 eV below one group's measured value. In the check's Al₀.₇₁Hf₀.₂₉O₁.₆₅ on multilayer MoS₂, the barrier for holes is 0.25 eV below one group's measured value. This design may miss by another amount.", "this_stack": {"electron_barrier_ev": 3.228, "hole_barrier_ev": 1.101, "r2scan_gap_at_one_k_point_ev": 1.694}, "mean_of_all_stacks": {"electron_barrier_ev": 3.082, "hole_barrier_ev": 1.247, "percent_with_a_gap": 100.0}, "partly_crystallised": false, "strongest_bragg_peak_of_the_cations": 0.228, "closest_pair_across_without_hydrogen": {"atoms": "S–O", "angstrom": 2.77}, "hydrogens_on_no_anion": 0, "oxygens_with_two_or_more_hydrogens": 1, "quench_ps": 13.8, "structure_from_learned_potential": {"lattice_angstrom": [[11.0, 0.0, 0.0], [-5.5, 9.526, 0.0], [0.0, 0.0, 26.25]], "sites_fractional": [["Mo", 0.1814, 0.6901, 0.0505], ["S", 0.8487, 0.3571, 0.9915], ["S", 0.8474, 0.3564, 0.1099], ["Mo", 0.3513, 0.0233, 0.0493], ["S", 0.0142, 0.6881, 0.991], ["S", 0.0151, 0.6908, 0.1099], ["Mo", 0.1817, 0.192, 0.0495], ["S", 0.8443, 0.8536, 0.9917], ["S", 0.8482, 0.856, 0.1096], ["Mo", 0.3478, 0.523, 0.0509], ["S", 0.0138, 0.1909, 0.991], ["S", 0.0151, 0.1896, 0.1096], ["Mo", 0.5135, 0.8552, 0.0504], ["S", 0.1811, 0.5228, 0.9917], ["S", 0.1811, 0.5244, 0.1102], ["Mo", 0.5146, 0.3559, 0.0505], ["S", 0.1825, 0.0235, 0.9909], ["S", 0.1835, 0.0243, 0.1062], ["Mo", 0.6799, 0.6881, 0.051], ["S", 0.3491, 0.3581, 0.9911], ["S", 0.3475, 0.3558, 0.1097], ["Mo", 0.8479, 0.0226, 0.0504], ["S", 0.5141, 0.6885, 0.9916], ["S", 0.5143, 0.6899, 0.1101], ["Mo", 0.6812, 0.1904, 0.0503], ["S", 0.3481, 0.8548, 0.9906], ["S", 0.348, 0.8578, 0.1093], ["Mo", 0.8479, 0.5228, 0.0508], ["S", 0.5164, 0.1913, 0.9905], ["S", 0.5143, 0.1892, 0.1094], ["Mo", 0.0132, 0.8543, 0.0497], ["S", 0.6812, 0.5226, 0.9915], ["S", 0.6808, 0.5221, 0.1101], ["Mo", 0.0144, 0.3567, 0.0509], ["S", 0.681, 0.0227, 0.9913], ["S", 0.6812, 0.0233, 0.1089], ["Y", 0.9341, 0.8419, 0.374], ["Y", 0.6284, 0.7612, 0.5332], ["Al", 0.6792, 0.0942, 0.7553], ["Y", 0.142, 0.1446, 0.8386], ["O", 0.1148, 0.1264, 0.5005], ["O", 0.4411, 0.7726, 0.4043], ["O", 0.6174, 0.4405, 0.8083], ["O", 0.0739, 0.6027, 0.2575], ["Al", 0.1411, 0.9309, 0.767], ["Al", 0.3217, 0.7304, 0.637], ["Al", 0.9354, 0.3434, 0.8076], ["Y", 0.1962, 0.7712, 0.4354], ["O", 0.5006, 0.0464, 0.7528], ["Al", 0.233, 0.6049, 0.2481], ["O", 0.2688, 0.2141, 0.2844], ["O", 0.5727, 0.5461, 0.5562], ["O", 0.0535, 0.0499, 0.6037], ["Y", 0.9137, 0.3843, 0.6747], ["Y", 0.8423, 0.3638, 0.4477], ["O", 0.6638, 0.4052, 0.4107], ["O", 0.6313, 0.6649, 0.4501], ["O", 0.3892, 0.3318, 0.4682], ["O", 0.192, 0.9672, 0.7028], ["Y", 0.4105, 0.0733, 0.6817], ["O", 0.8312, 0.7283, 0.8541], ["O", 0.1693, 0.2636, 0.7246], ["Y", 0.0263, 0.5375, 0.3396], ["O", 0.021, 0.3272, 0.3437], ["O", 0.3676, 0.2916, 0.8577], ["O", 0.0541, 0.5399, 0.4216], ["Y", 0.9836, 0.5914, 0.5559], ["O", 0.0752, 0.3078, 0.8215], ["O", 0.1326, 0.6166, 0.6423], ["O", 0.4717, 0.7894, 0.6768], ["O", 0.5372, 0.634, 0.8422], ["Y", 0.5817, 0.0038, 0.4409], ["O", 0.6961, 0.1887, 0.3881], ["Y", 0.609, 0.4672, 0.486], ["O", 0.1143, 0.9689, 0.2159], ["O", 0.5706, 0.3266, 0.3118], ["O", 0.9633, 0.0999, 0.2598], ["O", 1.0, 0.9617, 0.7806], ["O", 0.8845, 0.6261, 0.3506], ["O", 0.2107, 0.7413, 0.5206], ["Al", 0.4756, 0.9424, 0.2549], ["O", 0.6469, 0.0128, 0.2306], ["Y", 0.818, 0.6001, 0.7787], ["O", 0.759, 0.216, 0.8045], ["O", 0.6965, 0.9423, 0.7509], ["Al", 0.4711, 0.4523, 0.8286], ["O", 0.2198, 0.7766, 0.3469], ["Y", 0.2768, 0.1067, 0.4489], ["Al", 0.5862, 0.2543, 0.3729], ["O", 0.2675, 0.6053, 0.7723], ["O", 0.3358, 0.7839, 0.2322], ["O", 0.6802, 0.1962, 0.4988], ["Y", 0.5051, 0.6799, 0.7427], ["O", 0.0443, 0.2945, 0.6411], ["Al", 0.7488, 0.1991, 0.5596], ["O", 0.8834, 0.5574, 0.7018], ["O", 0.9968, 0.9901, 0.8891], ["O", 0.4017, 0.1401, 0.3717], ["O", 0.281, 0.5942, 0.3129], ["O", 0.0686, 0.9377, 0.3105], ["O", 0.9153, 0.0201, 0.6883], ["O", 0.2625, 0.0426, 0.8106], ["Al", 0.1057, 0.0691, 0.2666], ["Y", 0.4845, 0.2014, 0.8033], ["Al", 0.47, 0.6338, 0.425], ["O", 0.7399, 0.8442, 0.6059], ["O", 0.2084, 0.3271, 0.5598], ["Y", 0.4096, 0.9706, 0.548], ["O", 0.8732, 0.3658, 0.5885], ["Al", 0.9374, 0.0803, 0.5017], ["Y", 0.2491, 0.3808, 0.3285], ["O", 0.9651, 0.5144, 0.821], ["Al", 0.0825, 0.1628, 0.6651], ["O", 0.8699, 0.0139, 0.3691], ["O", 0.7423, 0.1758, 0.6954], ["O", 0.2315, 0.448, 0.2334], ["Y", 0.1624, 0.8302, 0.2677], ["O", 0.0303, 0.4197, 0.7462], ["O", 0.368, 0.4391, 0.7745], ["Al", 0.2676, 0.6191, 0.5277], ["O", 0.0983, 0.4655, 0.5303], ["Al", 0.9845, 0.1874, 0.3865], ["O", 0.3255, 0.1112, 0.5444], ["Al", 0.848, 0.9178, 0.7443], ["O", 0.1634, 0.2328, 0.3955], ["Al", 0.0384, 0.3246, 0.5763], ["Al", 0.9086, 0.8866, 0.5842], ["O", 0.5482, 0.892, 0.5102], ["Y", 0.205, 0.3504, 0.4718], ["Al", 0.1057, 0.6021, 0.7766], ["Al", 0.3542, 0.3387, 0.7109], ["O", 0.5218, 0.8939, 0.3129], ["O", 0.3535, 0.5823, 0.4786], ["O", 0.0954, 0.8911, 0.43], ["Y", 0.6535, 0.542, 0.3475], ["O", 0.3864, 0.0337, 0.2679], ["O", 0.958, 0.7575, 0.595], ["O", 0.3836, 0.9812, 0.459], ["O", 0.7416, 0.732, 0.7423], ["O", 0.086, 0.7484, 0.763], ["O", 0.8585, 0.9027, 0.5178], ["O", 0.6119, 0.0794, 0.5991], ["O", 0.4447, 0.2524, 0.7278], ["Y", 0.0557, 0.7558, 0.6691], ["O", 0.8937, 0.1644, 0.5504], ["O", 0.2862, 0.2431, 0.6423], ["O", 0.4383, 0.5168, 0.3736], ["O", 0.3674, 0.6532, 0.5841], ["Al", 0.204, 0.1578, 0.5666], ["Y", 0.6942, 0.972, 0.656], ["Y", 0.3995, 0.467, 0.6063], ["O", 0.9375, 0.1966, 0.4511], ["O", 0.8286, 0.5105, 0.4997], ["Al", 0.3984, 0.1732, 0.305], ["Y", 0.7444, 0.9457, 0.3012], ["O", 0.7274, 0.7552, 0.3212], ["O", 0.4446, 0.5117, 0.6844], ["O", 0.3168, 0.8869, 0.625], ["Al", 0.3725, 0.7597, 0.343], ["Al", 0.1865, 0.4064, 0.767], ["H", 0.9775, 0.1874, 0.2463], ["H", 0.1452, 0.9993, 0.1812], ["H", 0.2359, 0.4147, 0.2], ["H", 0.6721, 0.0349, 0.1952], ["H", 0.8972, 0.8275, 0.8648], ["H", 0.7369, 0.7138, 0.8585], ["H", 0.4842, 0.661, 0.8638], ["H", 0.0016, 0.9734, 0.9246]]}, "structure_after_r2scan": {"lattice_angstrom": [[11.0, 0.0, 0.0], [-5.5, 9.526, 0.0], [0.0, 0.0, 26.25]], "sites_fractional": [["Mo", 0.2105, 0.7393, 0.0446], ["S", 0.8777, 0.4059, 0.9847], ["S", 0.8774, 0.4056, 0.1039], ["Mo", 0.3792, 0.0724, 0.0441], ["S", 0.0436, 0.7389, 0.9848], ["S", 0.0436, 0.7387, 0.104], ["Mo", 0.2109, 0.2401, 0.044], ["S", 0.8735, 0.9028, 0.986], ["S", 0.8772, 0.9051, 0.1046], ["Mo", 0.3771, 0.5722, 0.045], ["S", 0.0433, 0.2383, 0.9846], ["S", 0.0447, 0.2392, 0.1041], ["Mo", 0.5437, 0.9051, 0.0448], ["S", 0.2108, 0.5724, 0.9852], ["S", 0.2099, 0.5724, 0.1043], ["Mo", 0.5436, 0.4051, 0.0444], ["S", 0.2123, 0.073, 0.9853], ["S", 0.2123, 0.0734, 0.1026], ["Mo", 0.7096, 0.7378, 0.0455], ["S", 0.3777, 0.407, 0.9848], ["S", 0.377, 0.4051, 0.1041], ["Mo", 0.8778, 0.0718, 0.0447], ["S", 0.5437, 0.7382, 0.9855], ["S", 0.5431, 0.7388, 0.1048], ["Mo", 0.7111, 0.2395, 0.0443], ["S", 0.3778, 0.9048, 0.9848], ["S", 0.3775, 0.9062, 0.1041], ["Mo", 0.8772, 0.5721, 0.0444], ["S", 0.5449, 0.2395, 0.9844], ["S", 0.5444, 0.2386, 0.1039], ["Mo", 0.0429, 0.9048, 0.0445], ["S", 0.7101, 0.5723, 0.9851], ["S", 0.7102, 0.5706, 0.1043], ["Mo", 0.0438, 0.4053, 0.0445], ["S", 0.7109, 0.0718, 0.9852], ["S", 0.7111, 0.0729, 0.1038], ["Y", 0.9264, 0.8248, 0.374], ["Y", 0.6135, 0.7404, 0.5376], ["Al", 0.6752, 0.0888, 0.7556], ["Y", 0.1397, 0.1447, 0.8354], ["O", 0.0976, 0.1035, 0.4973], ["O", 0.4332, 0.7572, 0.4048], ["O", 0.6135, 0.4304, 0.8127], ["O", 0.0646, 0.5884, 0.2581], ["Al", 0.1316, 0.9199, 0.7696], ["Al", 0.3151, 0.7198, 0.6393], ["Al", 0.9274, 0.3367, 0.8109], ["Y", 0.1907, 0.7529, 0.4362], ["O", 0.4978, 0.0437, 0.7515], ["Al", 0.2227, 0.589, 0.2482], ["O", 0.2597, 0.1975, 0.2848], ["O", 0.5514, 0.5218, 0.559], ["O", 0.0483, 0.0336, 0.6041], ["Y", 0.9148, 0.3779, 0.677], ["Y", 0.8298, 0.3477, 0.4486], ["O", 0.6505, 0.3857, 0.4126], ["O", 0.6185, 0.6458, 0.4537], ["O", 0.3762, 0.3136, 0.4686], ["O", 0.1781, 0.9557, 0.705], ["Y", 0.3934, 0.0717, 0.6835], ["O", 0.8259, 0.7236, 0.8576], ["O", 0.1583, 0.2522, 0.7328], ["Y", 0.016, 0.5191, 0.3399], ["O", 0.0098, 0.3075, 0.3416], ["O", 0.3617, 0.2808, 0.8612], ["O", 0.0457, 0.5193, 0.4218], ["Y", 0.9741, 0.5756, 0.5577], ["O", 0.0696, 0.3073, 0.8269], ["O", 0.1258, 0.605, 0.645], ["O", 0.4648, 0.779, 0.6789], ["O", 0.5339, 0.6223, 0.8494], ["Y", 0.5741, 0.9874, 0.4426], ["O", 0.6853, 0.1708, 0.3887], ["Y", 0.595, 0.4481, 0.4888], ["O", 0.1125, 0.9582, 0.2142], ["O", 0.5622, 0.3111, 0.3126], ["O", 0.9548, 0.0838, 0.2594], ["O", 0.9903, 0.9501, 0.7831], ["O", 0.875, 0.6073, 0.3523], ["O", 0.2009, 0.7249, 0.5219], ["Al", 0.4676, 0.9247, 0.254], ["O", 0.6387, 0.9944, 0.2297], ["Y", 0.8113, 0.5903, 0.7811], ["O", 0.7516, 0.2075, 0.8062], ["O", 0.6904, 0.9345, 0.7521], ["Al", 0.4675, 0.4427, 0.8327], ["O", 0.2124, 0.759, 0.3471], ["Y", 0.2678, 0.0891, 0.4471], ["Al", 0.5758, 0.2366, 0.3735], ["O", 0.2611, 0.6003, 0.7767], ["O", 0.3265, 0.7674, 0.2309], ["O", 0.6725, 0.1792, 0.5003], ["Y", 0.4979, 0.6725, 0.7451], ["O", 0.0489, 0.2865, 0.6433], ["Al", 0.742, 0.1842, 0.5614], ["O", 0.8779, 0.5468, 0.7047], ["O", 0.003, 0.002, 0.8924], ["O", 0.3912, 0.1225, 0.3711], ["O", 0.2729, 0.5772, 0.3123], ["O", 0.0572, 0.919, 0.3089], ["O", 0.9117, 0.0078, 0.6896], ["O", 0.2561, 0.0328, 0.812], ["Al", 0.0974, 0.0533, 0.2658], ["Y", 0.4808, 0.1902, 0.8069], ["Al", 0.4608, 0.6183, 0.4268], ["O", 0.7306, 0.8298, 0.6087], ["O", 0.1974, 0.3013, 0.5603], ["Y", 0.4015, 0.9555, 0.5496], ["O", 0.8676, 0.3496, 0.5907], ["Al", 0.9207, 0.0611, 0.5015], ["Y", 0.2416, 0.3646, 0.3294], ["O", 0.9568, 0.5074, 0.8241], ["Al", 0.0818, 0.1517, 0.6695], ["O", 0.862, 0.9967, 0.3691], ["O", 0.7469, 0.1689, 0.6964], ["O", 0.2188, 0.4326, 0.2317], ["Y", 0.1561, 0.8152, 0.2684], ["O", 0.0251, 0.4135, 0.7498], ["O", 0.3622, 0.4338, 0.7798], ["Al", 0.2591, 0.604, 0.5298], ["O", 0.0922, 0.4488, 0.5331], ["Al", 0.973, 0.1712, 0.3866], ["O", 0.312, 0.0919, 0.5431], ["Al", 0.8404, 0.9071, 0.7457], ["O", 0.1525, 0.2191, 0.3957], ["Al", 0.0303, 0.3069, 0.5785], ["Al", 0.8984, 0.8713, 0.5865], ["O", 0.5367, 0.8728, 0.5116], ["Y", 0.194, 0.3346, 0.4726], ["Al", 0.0982, 0.5948, 0.7799], ["Al", 0.3442, 0.3302, 0.7173], ["O", 0.5126, 0.8733, 0.3115], ["O", 0.3403, 0.5667, 0.4791], ["O", 0.0896, 0.8727, 0.4287], ["Y", 0.6439, 0.5249, 0.3493], ["O", 0.3803, 0.0183, 0.2676], ["O", 0.9472, 0.741, 0.5966], ["O", 0.3759, 0.9654, 0.4594], ["O", 0.7318, 0.721, 0.7455], ["O", 0.0768, 0.7389, 0.7657], ["O", 0.8444, 0.8853, 0.52], ["O", 0.6047, 0.0639, 0.6], ["O", 0.4385, 0.2476, 0.7338], ["Y", 0.0481, 0.7445, 0.671], ["O", 0.8863, 0.1487, 0.5517], ["O", 0.2799, 0.2298, 0.6538], ["O", 0.4292, 0.502, 0.3749], ["O", 0.3588, 0.6386, 0.5862], ["Al", 0.1817, 0.1293, 0.5597], ["Y", 0.6847, 0.9607, 0.6579], ["Y", 0.38, 0.4428, 0.6108], ["O", 0.9213, 0.177, 0.451], ["O", 0.8176, 0.4923, 0.5017], ["Al", 0.3912, 0.1578, 0.3045], ["Y", 0.7359, 0.9267, 0.3014], ["O", 0.7195, 0.7377, 0.3224], ["O", 0.4275, 0.5011, 0.6883], ["O", 0.3096, 0.8764, 0.627], ["Al", 0.3651, 0.7419, 0.3432], ["Al", 0.1813, 0.4035, 0.7721], ["H", 0.9709, 0.1785, 0.2606], ["H", 0.1541, 0.9984, 0.1816], ["H", 0.2032, 0.3905, 0.1986], ["H", 0.6729, 0.0333, 0.1964], ["H", 0.8882, 0.8238, 0.866], ["H", 0.7292, 0.7039, 0.8619], ["H", 0.4753, 0.6486, 0.868], ["H", 0.0556, 0.9831, 0.9173]]}, "definitions": "The barrier for holes is the channel's valence edge less the insulator's, and that for electrons is the insulator's conduction edge less the channel's. By our own rule, the glass's valence edge passes over one filled level for every 20 anions, which in oxides usually puts it 0.2 to 0.7 eV under the highest, and with nitrogen can put it further. Its conduction edge passes over up to as many empty levels that are spread over fewer than ten atoms.", "run_times": ["r²SCAN and HSE06 on the channel in our DFT code, 2 runs (3 to 12 atoms): 8 to 30 s each on 16 vCPUs (AMD EPYC, Intel Xeon).", "melt, quench and vibrations of the glass with PET-MAD, 6 runs (110 atoms): 1,494 to 2,301 s each on 4 vCPUs (AMD EPYC).", "r²SCAN relaxation of the glass in our DFT code, 6 runs (110 atoms): 90 to 662 s each on 16 vCPUs (AMD EPYC, Intel Xeon).", "levels of the glass in our DFT code, once with HSE06 and twice with dielectric-dependent PBE0, 6 runs (110 atoms): 173 to 328 s each on 16 vCPUs (AMD EPYC, Intel Xeon).", "melt and quench of the film with PET-MAD, 16 runs (132 atoms): 1,125 to 2,177 s each on 4 vCPUs (AMD EPYC, Intel Xeon).", "relaxation of the sheet on the film with PET-MAD and D3, 16 runs (168 atoms): 234 to 1,370 s each on 4 vCPUs (AMD EPYC, Intel Xeon).", "r²SCAN+rVV10 relaxation of the stack in our DFT code, 16 runs (168 atoms): 54 to 119 s each on 16 vCPUs (AMD EPYC)."]}